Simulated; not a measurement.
{"formula": "Cs3Mn2Br2Cl5", "space_group": "I4/mmm", "property": "electric field gradients and quadrupole couplings", "method": {"name": "r²SCAN+U+rVV10 (U = 1.7 eV on Mn)", "program": "dft", "known_error": "In our tests on 74 crystals, none a known magnet or with a U, 83 quadrupole couplings lay typically 10% from the measured ones, but small ones can be far off, and in four salts with nearly degenerate d orbitals Fe's Mössbauer splittings were mostly 1.6 to 3 times too large."}, "notes": ["The gradients are for atoms at rest. Vzz is the tensor's principal value of largest size. A coupling is the size of eQVzz/h, for the isotope's tabulated quadrupole moment Q (Stone, IAEA, INDC(NDS)-0833, 2021). A site's number counts its element's sites in the structure's order.", "The gradients are those of the magnetic state, whose order, uneven filling of the orbitals or slight distortion can give a site a gradient or an asymmetry that the structure's symmetry forbids. Where it makes a site's atoms differ, the largest is given. An NQR line leaves out the hyperfine field of that order, which would split it.", "The remaining notes are on the crystal's structure and ground state.", "In our tests on five chlorides and bromides, the gap in r²SCAN with a U was up to 1.5 eV too narrow.", "r²SCAN+U+rVV10 can choose the wrong magnetic order, or give one to a crystal that really has none."], "values": {"sites": {"Cs1": {"Vzz_1e21_V_per_m2": 0.43, "asymmetry": 0.0, "isotope": "133Cs", "quadrupole_coupling_size_MHz": 0.036, "highest_NQR_line_MHz": 0.008}, "Cs2": {"Vzz_1e21_V_per_m2": 1.15, "asymmetry": 0.0, "isotope": "133Cs", "quadrupole_coupling_size_MHz": 0.096, "highest_NQR_line_MHz": 0.021}, "Mn": {"Vzz_1e21_V_per_m2": -0.95, "asymmetry": 0.0, "isotope": "55Mn", "quadrupole_coupling_size_MHz": 7.54, "highest_NQR_line_MHz": 2.26}, "Br": {"Vzz_1e21_V_per_m2": 12.8, "asymmetry": 0.0, "isotope": "79Br", "quadrupole_coupling_size_MHz": 95.9, "highest_NQR_line_MHz": 47.9}, "Cl1": {"Vzz_1e21_V_per_m2": 10.6, "asymmetry": 0.0, "Vzz_axis": "along c (towards a neighbouring Mn)", "isotope": "35Cl", "quadrupole_coupling_size_MHz": 21.0, "highest_NQR_line_MHz": 10.5}, "Cl2": {"Vzz_1e21_V_per_m2": 10.2, "asymmetry": 0.06, "Vzz_axis": "at right angles to c (towards a neighbouring Mn)", "isotope": "35Cl", "quadrupole_coupling_size_MHz": 20.1, "highest_NQR_line_MHz": 10.1}}}, "structure": {"cell": {"a": 5.135, "c": 27.563}, "sites": [["Cs", "2a", 0, 0, 0], ["Cs", "4e", 0, 0, 0.1789], ["Mn", "4e", 0, 0, 0.4071], ["Br", "4e", 0, 0, 0.3102], ["Cl", "2b", 0, 0, 0.5], ["Cl", "8g", 0, 0.5, 0.0909]], "relaxed_in": "r²SCAN+U+rVV10 (U = 1.7 eV on Mn)", "starting_structure": "a calculated one from the Alexandria database"}, "ground_state": {"method": "r²SCAN+U+rVV10", "program": "dft", "energy_above_hull_meV_per_atom": 0, "magnetic_order": "antiferromagnetic"}, "notes_on_the_results": {"notes": ["By Löwdin's projections, Cl1's p orbital along the axis of Vzz holds 1.80 electrons, and the two across it 1.89 each on average; Cl2's p orbital along the axis of Vzz holds 1.80 electrons, and the two across it 1.88 each on average. These counts move charge from anions to cations, so they compare only between sites with like neighbours, and to about 0.03 electron. In our tests an imbalance of under 0.2 electron followed the gradient poorly."]}, "run_times": {"this_property": ["r²SCAN+U+rVV10 single point with electric field gradients (24 atoms, 75 k-points, spin-polarised): 50 s on 16 vCPUs (Intel Xeon).", "r²SCAN+U+rVV10 single point (24 atoms, 75 k-points, spin-polarised): 50 s on 16 vCPUs (Intel Xeon).", "Together these used 27 vCPU-minutes."]}}